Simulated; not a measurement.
{"formula": "YMnRuP2", "space_group": "I-4m2", "property": "relaxed structure and formation energy", "method": {"name": "r²SCAN", "program": "dft", "known_error": "On magnetic metals in our tests, it missed measured formation enthalpies by 0.08 eV per atom and volumes by 2% on average. Its competing phases and elements may have used any of our builds. Put on one zero, their energies agreed within 0.13 meV per atom in nine of ten, but about one magnetic run in fifty ended in another state."}, "notes": ["A learned potential took the relaxation's first steps, and DFT finished it. No distortion of lower symmetry was looked for, except any that an order of spins or orbitals brings, so the crystal may be unstable against one.", "The hull is built from a list of measured and predicted phases of these elements, in the same method. Most of those were relaxed by a learned potential and then loosely by DFT, which in a few left the potential's cell as it was.", "In our tests the cohesive energies of 22 transition metals missed by 0.4 eV per atom on average, and a compound carries its elements' errors in proportion.", "The states at the Fermi level are averaged over about 0.1 eV.", "Our list of phases has no other structure of this formula, so none was compared.", "r²SCAN can give a metal moments that are too large, or that the real one lacks, and can choose the wrong order."], "caution": "Some of these results are doubtful; see the notes after them.", "structure": {"cell": {"a": 3.915, "c": 10.042}, "sites": [["Y", "2a", 0, 0, 0], ["Mn", "2c", 0, 0.5, 0.25], ["Ru", "2d", 0, 0.5, 0.75], ["P", "4e", 0, 0, 0.3838]], "relaxed_in": "r²SCAN", "before_relaxation": {"source": "a calculated one from the Alexandria database", "space_group": "I-4m2", "cell": {"a": 4, "c": 9.491}, "sites": [["Y", "2a", 0, 0, 0], ["Mn", "2c", 0, 0.5, 0.25], ["Ru", "2d", 0, 0.5, 0.75], ["P", "4e", 0, 0, 0.3689]]}}, "values": {"formation_energy_eV_per_atom": -1.008, "energy_above_hull_meV_per_atom": 146, "cohesive_energy_eV_per_atom": 5.09, "band_gap_eV": 0.0, "states_at_fermi_level_per_eV_per_atom": 0.53, "unenhanced_sommerfeld_coefficient_mJ_per_K2_per_mol_of_atoms": 1.25, "density_g_per_cm3": 6.62, "volume_Å3_per_atom": 15.39, "magnetic_order": "antiferromagnetic", "kind_of_order_is_decided_in_this_method": true, "net_moment_μB_per_formula_unit": 0.0, "dimensions_of_bonding": 3, "is_polar": false, "nearest_neighbours_Å": {"P–P": 2.33, "Mn–P": 2.37, "Ru–P": 2.37, "Y–P": 3.0}, "neighbours": {"Y": "8 P at 3.00 Å, 4 Mn at 3.18 Å and 4 Ru at 3.18 Å [2 more P at 3.85 Å]", "Mn": "4 P at 2.37 Å, 4 Ru at 2.77 Å and 4 Y at 3.18 Å [MnP₄ tetrahedron]", "Ru": "4 P at 2.37 Å, 4 Mn at 2.77 Å and 4 Y at 3.18 Å [RuP₄ tetrahedron]", "P": "1 P at 2.33 Å, 2 Mn at 2.37 Å, 2 Ru at 2.37 Å and 4 Y at 3.00 Å"}, "shortest_distances_of_other_pairs_Å": {"Y–Y": 3.92, "Mn–Mn": 3.92, "Ru–Ru": 3.92}, "lowest_mixture_of_other_formulas": [{"formula": "MnRuP", "space_group": "Pnma", "share_of_atoms": 0.6, "formation_energy_eV_per_atom": -0.676, "structure_is_by_analogy": true}, {"formula": "YP", "space_group": "Fm-3m", "share_of_atoms": 0.4, "formation_energy_eV_per_atom": -1.872, "structure_is_from": "the Materials Project"}], "energy_above_that_mixture_meV_per_atom": 146}, "notes_on_the_results": {"notes": ["Through its 8 P, Y shares faces with 4 Y, edges with 4 Y, 4 Mn and 4 Ru, and corners with 8 Mn and 8 Ru. Through its 4 P, Mn shares edges with 4 Y and 4 Ru, and corners with 8 Y and 4 Mn (Mn–P–Mn 111°). Through its 4 P, Ru shares edges with 4 Y and 4 Mn, and corners with 8 Y and 4 Ru (Ru–P–Ru 111°).", "The formation energy is relative to hcp Y (ferromagnetic in r²SCAN, unlike the real metal; the moments lower that metal by about 40 meV per Y atom), antiferromagnetic δ-Mn (lower in r²SCAN than its usual form), hcp Ru and black P (measured enthalpies usually start from red P or else from white P, which lies higher).", "In its magnetic order, a distortion strains the crystal by up to 0.3% and shifts atoms by up to 0.04 Å, which is averaged out in the structure that is given."]}, "run_times": {"relaxation_and_ground_state": ["The learned potential PET-OMat, first guess at the structure, which DFT may not use (5 atoms): 8 s on 4 vCPUs (AMD EPYC).", "r²SCAN single point, 14 runs: from 6 s (5 atoms, 600 k-points, light settings) to 31 s (5 atoms, 1,200 k-points, spin-polarised) on 4 vCPUs (AMD EPYC), summing to 3.5 min.", "r²SCAN single point, 4 runs (10 atoms, spin-polarised): from 12 s (256 k-points, light settings) to 24 s (750 k-points) on 16 vCPUs (AMD EPYC), summing to 67 s.", "r²SCAN relaxation, 3 runs (5 atoms, 512 k-points): from 13 s (5 steps) to 20 s (spin-polarised, 2 steps) on 4 vCPUs (AMD EPYC), summing to 48 s.", "r²SCAN relaxation, 2 runs (10 atoms, 240 k-points, spin-polarised): 17 s (5 steps) and 21 s (6 steps) on 16 vCPUs (AMD EPYC).", "r²SCAN single point with band energies (10 atoms, 750 k-points, bands at 432 k-points, spin-polarised): 42 s on 16 vCPUs (AMD EPYC).", "Together these used 57 vCPU-minutes."]}}